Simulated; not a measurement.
{"formula": "CePrH2Cl4", "space_group": "P-6m2", "property": "electric field gradients and quadrupole couplings", "method": {"name": "r²SCAN+rVV10", "program": "our DFT code", "known_error": "In our tests on 74 crystals, none a known magnet or with a U, 83 quadrupole couplings lay typically 10% from the measured ones, but small ones can be far off, and in four salts with nearly degenerate d orbitals Fe's Mössbauer splittings were mostly 1.6 to 3 times too large."}, "notes": ["The gradients are for atoms at rest. Vzz is the tensor's principal value of largest size. A coupling is the size of eQVzz/h, for the isotope's tabulated quadrupole moment Q (Stone, IAEA, INDC(NDS)-0833, 2021). A site's number counts its element's sites in the structure's order.", "Spin–orbit coupling is left out, which can move the gradients at and beside Ce. In our tests it moved some heavy elements' by next to nothing, and Bi's in Bi₂Se₃ by over half.", "The gradients are those of the magnetic state, whose order, uneven filling of the orbitals or slight distortion can give a site a gradient or an asymmetry that the structure's symmetry forbids. Where it makes a site's atoms differ, the largest is given. An NQR line leaves out the hyperfine field of that order, which would split it.", "Our tests had no ²H.", "Any hyperfine field from the 4f moments of Pr is left out.", "The remaining notes are on the crystal's structure and ground state.", "Pr is calculated as trivalent, with its 4f electrons held in the core, so their moment and levels are left out. Its PAW file is pslibrary's, regenerated with an added f projector that was set by agreement with VASP.", "r²SCAN leaves the 4f electron of trivalent Ce at the Fermi level, which can make an insulator a metal. A partly filled 4f shell has several states in r²SCAN, and a calculation can end in one that is up to 0.1 eV per atom above the lowest.", "r²SCAN+rVV10 can choose the wrong magnetic order, or give one to a crystal that really has none."], "caution": "The crystal's structure or ground state is in some doubt; see the notes after the results.", "values": {"sites": {"Ce": {"Vzz_1e21_V_per_m2": null}, "Pr": {"Vzz_1e21_V_per_m2": null}, "H1": {"Vzz_1e21_V_per_m2": -0.44, "asymmetry": 0.04, "isotope": "2H", "quadrupole_coupling_size_MHz": 0.031, "highest_NQR_line_MHz": 0.023}, "H2": {"Vzz_1e21_V_per_m2": -0.48, "asymmetry": 0.0, "isotope": "2H", "quadrupole_coupling_size_MHz": 0.033, "highest_NQR_line_MHz": 0.025}, "Cl1": {"Vzz_1e21_V_per_m2": -0.27, "asymmetry": 0.15, "Vzz_axis": "along c", "isotope": "35Cl", "quadrupole_coupling_size_MHz": 0.538, "highest_NQR_line_MHz": 0.27}, "Cl2": {"Vzz_1e21_V_per_m2": -0.2, "asymmetry": 0.58, "Vzz_axis": "at 67° to its shortest bond (to Ce)", "isotope": "35Cl", "quadrupole_coupling_size_MHz": 0.395, "highest_NQR_line_MHz": 0.208}}}, "structure": {"cell": {"a": 3.961, "c": 12.887}, "sites": [["Ce", "1a", 0, 0, 0], ["Pr", "1b", 0, 0, 0.5], ["H", "1c", "1/3", "2/3", 0], ["H", "1f", "2/3", "1/3", 0.5], ["Cl", "2h", "1/3", "2/3", 0.3614], ["Cl", "2i", "2/3", "1/3", 0.1377]], "relaxed_in": "r²SCAN+rVV10", "starting_structure": "a calculated one from the Open Quantum Materials Database"}, "ground_state": {"method": "r²SCAN+rVV10", "program": "our DFT code", "energy_above_hull_meV_per_atom": 0, "magnetic_order_without_the_4f_moments_of_Pr": "antiferromagnetic", "kind_of_order_is_decided_in_this_method": false}, "notes_on_the_results": {"notes": ["In 10²¹ V/m², Vzz comes out as +12.1 (asymmetry 0.07) at Ce. That isn't given as a value, since the f shell may be partly filled, and this calculation can't be relied on for which of its orbitals are filled.", "In 10²¹ V/m², Vzz comes out as +11.5 (asymmetry 0.02) at Pr. That isn't given as a value, since the 4f electrons are frozen as a round shell, which leaves out their own gradient.", "By Löwdin's projections, Cl1's p orbital along the axis of Vzz holds 1.81 electrons, and the two across it 1.81 each on average; Cl2's p orbital along the axis of Vzz holds 1.80 electrons, and the two across it 1.80 each on average. These counts move charge from anions to cations, so they compare only between sites with like neighbours, and to about 0.03 electron. In our tests an imbalance of under 0.2 electron followed the gradient poorly.", "The remaining notes are on the crystal's structure and ground state.", "The magnetic order is undecided, since the states that were compared may fill their orbitals differently.", "Beside the open 4f shell of trivalent Ce, the gap in r²SCAN+rVV10 usually opens at the 4f levels, and one of this size was typically a third of HSE06's in our tests."]}, "run_times": {"this_property": ["Our DFT code, r²SCAN+rVV10 single point with electric field gradients (32 atoms, 64 k-points, spin-polarised): 2.9 min on 16 vCPUs (Intel Xeon).", "Our DFT code, r²SCAN+rVV10 single point (32 atoms, 64 k-points, spin-polarised): 3.0 min on 16 vCPUs (Intel Xeon).", "Together these used 93 vCPU-minutes."]}}